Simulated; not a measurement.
{"formula": "CaSnSeS", "space_group": "Pmm2", "property": "effective masses", "method": {"name": "r²SCAN+rVV10 without spin–orbit coupling or phonons, as the bare bands' conductivity masses, averaged over each edge's carriers at 300 K", "program": "The DFT code and BoltzTraP2 26.3.1", "known_error": "In our tests against HSE06 with spin–orbit coupling, r²SCAN's mean masses were 8% off for the electrons of 12 semiconductors and 13% off for the holes of nine, which were mostly too light."}, "notes": ["A carrier's mass is the harmonic mean over directions.", "The distance to the next band is the least at one k-point, among the states within 0.1 eV of the edge.", "Spin–orbit coupling on its heavy atoms can change the masses markedly.", "Coordinates of k are in the reciprocal axes of the conventional cell.", "The remaining notes are on the crystal's structure and ground state.", "With spin–orbit coupling a gap in r²SCAN+rVV10 is usually too narrow, so it needn't be nearer the real one than the gap without."], "caution": "Some of these results are doubtful; see the notes after them.", "values": {"electron_mass_mₑ": 0.17, "electron_masses_by_direction_mₑ": {"along c": 0.11, "along a": 0.22, "along b": 0.27}, "electron_density_of_states_mass_mₑ": 0.4, "effective_density_of_conduction_states_at_300_K_per_cm3": 6.4e+18, "conduction_bottom_at": "near k = (0, 0.42, 0.5)", "distance_to_the_next_conduction_band_eV": 0.22, "hole_mass_mₑ": 0.064, "hole_masses_by_direction_mₑ": {"along b": 0.043, "along a": 0.069, "along c": 0.11}, "hole_density_of_states_mass_mₑ": 0.061, "effective_density_of_valence_states_at_300_K_per_cm3": 3.8e+17, "valence_top_at": "zone-boundary point k = (0.5, 0.5, 0)", "distance_to_the_next_valence_band_eV": 2.82}, "structure": {"cell": {"a": 4.124, "b": 5.866, "c": 4.182}, "sites": [["Ca", "1a", 0, 0, 0], ["Sn", "1d", 0.5, 0.5, 0.4677], ["Se", "1c", 0.5, 0, 0.497], ["S", "1b", 0, 0.5, 0.033]], "relaxed_in": "r²SCAN+rVV10", "starting_structure": "a calculated one from the Alexandria database"}, "ground_state": {"method": "r²SCAN+rVV10", "program": "dft", "energy_above_hull_meV_per_atom": 82, "magnetic_order": "none"}, "notes_on_the_results": {"notes": ["Spin–orbit coupling may invert these bands, which would make these masses false.", "The remaining notes are on the crystal's structure and ground state.", "In r²SCAN+rVV10, a gap as narrow as this crystal's is often half the real one, or less."]}, "run_times": {"this_property": ["r²SCAN+rVV10 single point with band energies, 6 runs (4 atoms, 216 k-points): from 9 s (bands at 36 k-points) to 22 s (bands at 263 k-points) on 4 vCPUs (AMD EPYC), summing to 97 s.", "BoltzTraP2, band interpolation and Boltzmann transport (4 atoms, 3 bands, 608 irreducible k-points): 40 s on 4 vCPUs (AMD EPYC).", "Together these used 9.1 vCPU-minutes."]}}